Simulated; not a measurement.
{"formula": "CuIn5S8", "space_group": "F-43m", "property": "phonon spectrum", "method": {"name": "harmonic phonons by finite displacements in r²SCAN", "program": "The DFT code for the forces and phonopy 4.13 for the interpolation, with our own scripts for the force constants and sums", "known_error": "In our tests of r²SCAN on insulators without moments, the highest optical frequency at Γ, without any longitudinal shift, was typically 1.3% from the measured one (91 crystals) and the entropy at 298 K 1.2% (62), with nine in ten within about 6 and 4%, but one soft polar mode was 30% too low."}, "notes": ["The force constants are from frozen waves at 3 distinct wavevectors, on a superlattice that is at least 15 Å across.", "The LO–TO splitting is from Born charges and ε∞ found by perturbation theory with r²SCAN.", "The sums over the modes are given whether or not the crystal survives to each temperature, and leave out anharmonicity and thermal expansion.", "An instability between the calculated wavevectors could be missed, as could a weak one to a uniform strain.", "The Debye temperature is that of a Debye spectrum with the same mean frequency, and can lie far from the usual one, which rests on the sound waves.", "The dispersion's lines are in the reciprocal axes of the conventional cell, and run from Γ up to the wave that doubles the primitive cell. A point with * is interpolated, which is least sure for the lowest branches, and can make a real mode imaginary. At ζ = 0 the longitudinal modes have their shift for that direction.", "The remaining notes are on the crystal's structure and ground state.", "r²SCAN puts Cu's and Ag's filled d levels too high, so such a compound's gap is typically 0.6 to 1.1 eV too narrow, and can close."], "caution": "The crystal's structure or ground state is in some doubt; see the notes after the results.", "values": {"has_imaginary_modes": false, "highest_frequency_cm-1": 364, "optical_frequencies_at_gamma_cm-1": [52, 52, 52, 80, 80, 80, 85, 85, 96, 96, 96, 159, 159, 159, 182, 182, 182, 188, 188, 190, 212, 212, 212, 235, 235, 235, 253, 253, 253, 281, 281, 295, 295, 295, 302, 302, 302, 343, 361], "frequencies_at_zone_boundary_cm-1": {"L": [44, 44, 50, 54, 54, 76, 76, 84, 84, 88, 98, 118, 118, 120, 133, 143, 143, 171, 187, 187, 200, 214, 214, 222, 222, 224, 236, 236, 260, 260, 261, 266, 268, 268, 293, 293, 300, 300, 310, 329, 339, 363], "X": [55, 55, 62, 62, 67, 81, 84, 86, 86, 87, 102, 112, 115, 115, 132, 132, 151, 153, 185, 188, 214, 214, 222, 222, 228, 228, 243, 255, 259, 260, 264, 266, 266, 268, 294, 294, 295, 295, 321, 323, 326, 364]}, "dispersion_cm-1": {"(ζ, 0, 0)": {"ζ = 0": [0, 0, 0, 52, 52, 52, 80, 80, 80, 85, 85, 96, 96, 96, 159, 159, 159, 182, 182, 182, 188, 188, 190, 212, 212, 235, 235, 235, 253, 253, 253, 257, 281, 281, 295, 295, 299, 302, 302, 327, 343, 361], "ζ = 1/2*": [41, 41, 56, 56, 60, 65, 79, 83, 83, 84, 85, 102, 102, 107, 150, 150, 155, 176, 183, 188, 198, 198, 211, 217, 217, 232, 232, 243, 256, 256, 259, 260, 274, 276, 293, 293, 302, 302, 303, 326, 339, 363], "ζ = 1": [55, 55, 62, 62, 67, 81, 84, 86, 86, 87, 102, 112, 115, 115, 132, 132, 151, 153, 185, 188, 214, 214, 222, 222, 228, 228, 243, 255, 259, 260, 264, 266, 266, 268, 294, 294, 295, 295, 321, 323, 326, 364]}, "(ζ, ζ, 0)": {"ζ = 0": [0, 0, 0, 52, 52, 52, 80, 80, 80, 85, 85, 96, 96, 96, 159, 159, 159, 182, 182, 182, 188, 188, 190, 212, 212, 235, 235, 235, 253, 253, 253, 257, 281, 281, 295, 295, 299, 302, 302, 327, 343, 361], "ζ = 1/2*": [37, 55, 58, 58, 62, 75, 77, 82, 83, 86, 101, 103, 111, 116, 141, 143, 149, 169, 189, 198, 198, 202, 214, 218, 221, 227, 237, 245, 256, 258, 263, 265, 269, 271, 292, 294, 298, 299, 312, 328, 336, 363], "ζ = 1": [55, 55, 62, 62, 67, 81, 84, 86, 86, 87, 102, 112, 115, 115, 132, 132, 151, 153, 185, 188, 214, 214, 222, 222, 228, 228, 243, 255, 259, 260, 264, 266, 266, 268, 294, 294, 295, 295, 321, 323, 326, 364]}, "(ζ, ζ, ζ)": {"ζ = 0": [0, 0, 0, 52, 52, 52, 80, 80, 80, 85, 85, 96, 96, 96, 159, 159, 159, 182, 182, 182, 188, 188, 190, 212, 212, 235, 235, 235, 253, 253, 253, 257, 281, 281, 295, 295, 299, 302, 302, 327, 343, 361], "ζ = 1/4*": [27, 27, 51, 56, 56, 69, 78, 78, 82, 82, 85, 98, 107, 107, 153, 153, 155, 180, 186, 186, 190, 202, 202, 213, 213, 230, 237, 237, 255, 255, 256, 261, 277, 277, 294, 294, 302, 302, 304, 329, 341, 362], "ζ = 1/2": [44, 44, 50, 54, 54, 76, 76, 84, 84, 88, 98, 118, 118, 120, 133, 143, 143, 171, 187, 187, 200, 214, 214, 222, 222, 224, 236, 236, 260, 260, 261, 266, 268, 268, 293, 293, 300, 300, 310, 329, 339, 363]}}, "density_of_states": {"bin_width_cm-1": 20, "percent_of_modes": [0, 1, 8, 8, 9, 8, 3, 5, 2, 6, 8, 7, 8, 10, 8, 4, 5, 0, 2]}, "mean_frequency_cm-1": 190, "mean_frequency_by_element_cm-1": {"Cu": 97, "In": 119, "S": 245}, "debye_temperature_of_the_mean_frequency_K": 364, "widest_gap_cm-1": 18, "branch_groups": [{"branches": 34, "range_cm-1": [0, 281], "kinetic_energy_percent": {"S": 49, "In": 42}}, {"branches": 7, "range_cm-1": [292, 343], "kinetic_energy_percent": {"S": 91}}, {"branches": 1, "range_cm-1": [361, 364], "kinetic_energy_percent": {"S": 94}}], "zero_point_energy_meV_per_atom": 35.2, "vibrational_free_energy_meV_per_atom": {"50 K": 35, "100 K": 31, "200 K": 13, "298 K": -16, "600 K": -145, "1000 K": -376}, "vibrational_entropy_J_per_K_mol_atoms": {"50 K": 3.8, "100 K": 11.0, "200 K": 23.3, "298 K": 32.1, "600 K": 48.8, "1000 K": 61.4}, "isochoric_heat_capacity_J_per_K_mol_atoms": {"50 K": 6.8, "100 K": 14.2, "200 K": 20.9, "298 K": 23.0, "600 K": 24.4, "1000 K": 24.8}, "isochoric_specific_heat_at_298_K_J_per_g_K": 0.359, "mean_on_site_force_constant_N_per_m": {"Cu": 39, "In": 128, "S": 122}, "rms_displacement_along_one_axis_at_298_K_Å": {"Cu": 0.13, "In": 0.103, "S": 0.095}, "rms_displacement_along_one_axis_at_0_K_Å": {"Cu": 0.055, "In": 0.041, "S": 0.051}}, "measured": ["Measured on CuIn5S8 (thiospinel, F-43m): highest zone-centre phonon 360 cm⁻¹ (film, 300 K, Raman)."], "structure": {"cell": {"a": 10.729}, "sites": [["Cu", "4a", 0, 0, 0], ["In", "4c", 0.25, 0.25, 0.25], ["In", "16e", 0.6313, 0.6313, 0.6313], ["S", "16e", 0.3839, 0.3839, 0.3839], ["S", "16e", 0.8732, 0.8732, 0.8732]], "relaxed_in": "r²SCAN", "starting_structure": "a calculated one from the Materials Project"}, "ground_state": {"method": "r²SCAN", "program": "dft", "energy_above_hull_meV_per_atom": 0, "magnetic_order": "none"}, "notes_on_the_results": {"notes": ["The optical frequencies at Γ are without the shift of the longitudinal modes, which takes none above the highest.", "The zone's boundary is listed only where a wave doubles the cell. The softest mode there has 70% of its kinetic energy on In and 22% on S, and moves the atoms mostly across the wavevector. In moves furthest.", "The remaining notes are on the crystal's structure and ground state.", "Learned potentials relaxed some other structures of this formula and put them higher, and DFT didn't calculate them, so one may still be lower."]}, "run_times": {"this_property": ["r²SCAN single point (14 atoms, 6×6×6 k-mesh): 23 s on 4 vCPUs (AMD EPYC).", "r²SCAN single point, 24 runs: from 20 s (14 atoms, 6×6×6 k-mesh) to 92 s (28 atoms, 108 k-points) on 16 vCPUs (AMD EPYC), summing to 18 min.", "r²SCAN DFPT permittivity and Born charges with their ground state (14 atoms, 5×5×5 k-mesh, further k-points of its own for the field's response): 40 s on 16 vCPUs (AMD EPYC).", "phonopy, phonon spectrum and thermal properties from given force constants (14 atoms): 2 s on 4 vCPUs (AMD EPYC).", "phonopy, phonon density of states from given force constants (14 atoms): 2 s on 4 vCPUs (AMD EPYC).", "phonopy, phonon dispersion from given force constants (14 atoms): 2 s on 4 vCPUs (AMD EPYC).", "Together these used 5.0 vCPU-hours."]}}